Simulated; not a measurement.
{"formula": "ThOSe", "space_group": "P4/nmm", "property": "effective masses", "method": {"name": "r²SCAN without spin–orbit coupling or phonons, as the bare bands' conductivity masses, averaged over each edge's carriers at 300 K", "program": "The DFT code and BoltzTraP2 26.3.1", "known_error": "We have no test on the bands of thorium, whose masses depend strongly on the functional."}, "notes": ["A carrier's mass is the harmonic mean over directions.", "The distance to the next band is the least at one k-point, among the states within 0.1 eV of the edge.", "Spin–orbit coupling splits a degenerate valence top, and can make the holes' density-of-states mass lighter.", "In reality an actinide's 5f bands are much changed by spin–orbit coupling and by correlation, which are left out, so the figures for any edge that is made of them are only a rough guide.", "The remaining notes are on the crystal's structure and ground state.", "The gap in r²SCAN is typically 20 to 30% too narrow, by our tests.", "With spin–orbit coupling a gap in r²SCAN is usually too narrow, so it needn't be nearer the real one than the gap without."], "values": {"electron_mass_mₑ": 0.51, "electron_masses_by_direction_mₑ": {"in the ab plane": 0.4, "along c": 1.1}, "electron_density_of_states_mass_mₑ": 0.56, "effective_density_of_conduction_states_at_300_K_per_cm3": 1e+19, "conduction_bottom_at": "Γ", "distance_to_the_next_conduction_band_eV": 0.93, "hole_mass_mₑ": 0.51, "hole_masses_by_direction_mₑ": {"in the ab plane": 0.43, "along c": 0.88}, "hole_density_of_states_mass_mₑ": 0.87, "effective_density_of_valence_states_at_300_K_per_cm3": 2.1e+19, "valence_top_at": "Γ", "distance_to_the_next_valence_band_eV": 0.0}, "structure": {"origin_choice": 2, "cell": {"a": 4.038, "c": 7.071}, "sites": [["Th", "2c", 0.25, 0.25, 0.1876], ["O", "2a", 0.75, 0.25, 0], ["Se", "2c", 0.25, 0.25, 0.6384]], "relaxed_in": "r²SCAN", "starting_structure": "a measured one from the Crystallography Open Database"}, "ground_state": {"method": "r²SCAN", "program": "dft", "energy_above_hull_meV_per_atom": 0, "magnetic_order": "none"}, "notes_on_the_results": {"notes": ["Two bands meet at the valence top."]}, "run_times": {"this_property": ["r²SCAN single point with band energies, 6 runs (6 atoms, 72 k-points): from 5 s (bands at 54 k-points) to 13 s (bands at 320 k-points) on 4 vCPUs (AMD EPYC), summing to 55 s.", "BoltzTraP2, band interpolation and Boltzmann transport (6 atoms, 4 bands, 346 irreducible k-points): 12 s on 4 vCPUs (Intel Xeon).", "Together these used 4.5 vCPU-minutes."]}}